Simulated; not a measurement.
{"formula": "Dy5CoSb2", "space_group": "Pnma", "property": "altermagnetism and spin splitting", "method": {"name": "r²SCAN+rVV10", "program": "our DFT code", "known_error": "Its classing of a given order agreed with a second analysis for all 137 antiferromagnets in our tests, so it is as sure as the calculated order and structure."}, "notes": ["The class leaves out the moments of the 4f electrons that are held in the core, and so holds only while those have no order of their own.", "The values leave out spin–orbit coupling.", "The remaining notes are on the crystal's structure and ground state.", "Dy is calculated as trivalent, with its 4f electrons held in the core, so their moment and levels are left out. Its PAW file is pslibrary's, regenerated with an added f projector that was set by agreement with VASP.", "r²SCAN+rVV10 can give a metal moments that are too large, or that the real one lacks, and can choose the wrong order."], "caution": "The crystal's structure or ground state is in some doubt; see the notes after the results.", "values": {"is_altermagnet_without_4f_moments": false, "largest_spin_moment_within_a_sphere_without_4f_moments_μB": 0.69, "best_other_order_less_best_altermagnet_meV_per_magnetic_atom": -7.3}, "structure": {"cell": {"a": 12.067, "b": 8.692, "c": 7.832}, "sites": [["Dy", "4c", 0.002, 0.25, 0.0456], ["Dy", "4c", 0.1946, 0.25, 0.6247], ["Dy", "4c", 0.2966, 0.25, 0.1556], ["Dy", "8d", 0.0647, 0.5352, 0.3215], ["Co", "4c", 0.0103, 0.25, 0.4345], ["Sb", "8d", 0.1728, 0.0077, 0.9297]], "relaxed_in": "r²SCAN+rVV10", "starting_structure": "a calculated one from the Materials Project"}, "ground_state": {"method": "r²SCAN+rVV10", "program": "our DFT code", "energy_above_hull_meV_per_atom": 0, "magnetic_order_without_4f_moments": "antiferromagnetic", "kind_of_order_is_decided_in_this_method": false}, "notes_on_the_results": {"notes": ["In the calculated order, spins are opposed in all of the Co–Co pairs at 4.47 Å. The real crystal's pattern can be another.", "It isn't an altermagnet, since an inversion takes one spin's atoms to the other's, which makes the two spins' bands the same at every k-point. Of the orders that were searched, the best altermagnet lies 7.3 meV per Co higher. That compares the best order of each sort on the structure and k-points of the search's rougher runs, and so leaves out what each gains by relaxing.", "The remaining notes are on the crystal's structure and ground state.", "The magnetic order is undecided, since the lowest states are too close to rank with confidence.", "A further run with spin–orbit coupling ended with markedly other moments than the ground state's, which may or may not be the coupling's doing."]}}